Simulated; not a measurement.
{"formula": "C9H11FN2O3", "space_group": "P-1", "property": "band gap", "method": {"name": "HSE06, without phonons or spin–orbit coupling, but for the values that name the coupling", "program": "dft", "known_error": "In our tests on crystals of molecules or rare-gas atoms, HSE06's gap was 2 to 4.6 eV narrower than our G₀W₀'s and 3.8 narrower than one measured band gap, though 0.3 above one edge of absorption."}, "structure": {"cell": {"a": 5.356, "b": 9.245, "c": 9.813, "alpha": 102.57, "beta": 99.07, "gamma": 105.8}, "sites": [["C", "2i", 0.0461, 0.428, 0.1858], ["C", "2i", 0.1473, 0.3438, 0.671], ["C", "2i", 0.1681, 0.5106, 0.3212], ["C", "2i", 0.171, 0.844, 0.6216], ["C", "2i", 0.1808, 0.5449, 0.8923], ["C", "2i", 0.2287, 0.7047, 0.5405], ["C", "2i", 0.2716, 0.0324, 0.864], ["C", "2i", 0.3832, 0.9334, 0.76], ["C", "2i", 0.3712, 0.9641, 0.2735], ["H", "2i", -0.0273, 0.8011, 0.6426], ["H", "2i", 0.1014, 0.9606, 0.8934], ["H", "2i", 0.148, 0.9206, 0.5531], ["H", "2i", 0.2066, 0.1156, 0.8156], ["H", "2i", 0.2194, 0.8989, 0.1751], ["H", "2i", 0.3402, 0.4929, 0.3803], ["H", "2i", 0.285, 0.0333, 0.346], ["H", "2i", 0.4175, 0.4055, 0.8636], ["H", "2i", 0.4246, 0.0996, 0.9612], ["H", "2i", 0.4278, 0.8795, 0.3238], ["H", "2i", 0.4408, 0.8483, 0.8092], ["O", "2i", 0.2442, 0.2515, 0.6103], ["O", "2i", 0.296, 0.6147, 0.0174], ["O", "2i", 0.3933, 0.6517, 0.5908], ["N", "2i", 0.0799, 0.6257, 0.3945], ["N", "2i", 0.2568, 0.4294, 0.8119], ["F", "2i", 0.1362, 0.3199, 0.1148]], "relaxed_in": "r²SCAN+rVV10", "starting_structure": "a measured one from the Crystallography Open Database"}, "values": {"band_gap_eV": 4.12, "gap_type": "direct", "valence_top_at": "Γ", "conduction_bottom_at": "Γ", "least_direct_gap_eV": 4.12, "band_gap_with_spin_orbit_eV": 4.12}, "ground_state": {"method": "r²SCAN+rVV10", "program": "dft", "energy_above_hull_meV_per_atom": 223, "band_gap_eV": 3.23, "magnetic_order": "none"}, "notes_on_the_results": {"notes": ["Spin–orbit coupling doesn't change the gap in r²SCAN on this structure, and so is taken not to change HSE06's.", "The remaining notes are on the crystal's structure and ground state.", "Its volume ends 5% smaller than in the measured structure from which it began. The calculation leaves out thermal and zero-point expansion."]}, "run_times": {"this_property": ["HSE06 single point with band energies (52 atoms, 12 k-points, bands at 4 k-points): 40 s on 16 vCPUs (Intel Xeon).", "r²SCAN single point, 2 runs (52 atoms): 13 s (24 k-points) and 26 s (96 k-points) on 16 vCPUs (Intel Xeon).", "r²SCAN single point with band energies, 2 runs (52 atoms, 24 k-points): 6 s (bands at 15 k-points) and 28 s (bands at 68 k-points) on 16 vCPUs.", "r²SCAN+SOC single point with band energies (52 atoms, 24 k-points, with a search for the band edges over many further k-points): 21 s on 16 vCPUs (Intel Xeon).", "Together these used 36 vCPU-minutes.", "Of these, the runs added for a study of the band edges with spin–orbit coupling (methods run: r²SCAN, r²SCAN+SOC) used 25 vCPU-minutes.", "A calculation may also rest on runs that weren't added for it."]}}